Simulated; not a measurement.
{"formula": "ZnCoGeO4", "space_group": "P4_122", "property": "band gap", "method": {"name": "HSE06, without phonons or spin–orbit coupling", "program": "dft", "known_error": "In our tests on 44 magnetic insulators of 3d metals, HSE06 missed the measured gap, mostly an edge of absorption, by 0.7 eV on average, and was usually too wide."}, "notes": ["Whether the gap is direct is judged in the zone of the magnetic cell, which is twice as large as the crystal's primitive cell and folds its bands.", "Excitations within a partly filled d shell can absorb light far below this gap.", "The remaining notes are on the crystal's structure and ground state.", "r²SCAN+U can choose the wrong magnetic order, or give one to a crystal that really has none."], "caution": "The crystal's structure or ground state is in some doubt; see the notes after the results.", "values": {"band_gap_eV": 3.44, "gap_type": "indirect, but nearly direct", "least_direct_gap_eV": 3.46, "sizes_of_the_largest_moments_within_atomic_spheres_μB": {"Co": 2.53}}, "structure": {"cell": {"a": 5.956, "c": 8.266}, "sites": [["Zn", "4a", 0, 0.2438, 0], ["Co", "4c", 0.2507, 0.2507, 0.375], ["Ge", "4b", 0.5, 0.2487, 0], ["O", "8d", 0.0348, 0.2712, 0.7468], ["O", "8d", 0.2711, 0.4812, 0.9803]], "relaxed_in": "r²SCAN+U (U = 2.3 eV on Co)", "starting_structure": "a calculated one from the Open Quantum Materials Database"}, "ground_state": {"method": "r²SCAN+U", "program": "dft", "energy_above_hull_meV_per_atom": 30, "band_gap_eV": 2.42, "magnetic_order": "antiferromagnetic"}, "notes_on_the_results": {"notes": ["The remaining notes are on the crystal's structure and ground state.", "The crystal lies 30 meV per atom above another structure of this formula, one from OQMD in space group P4_122 too but with its atoms arranged differently."]}, "run_times": {"this_property": ["HSE06 single point with band energies (56 atoms, 12 k-points, bands at 7 k-points, spin-polarised): 3.4 min on 32 vCPUs (Intel Xeon)."]}}